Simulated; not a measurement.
{"formula": "CaScMo2O8", "space_group": "I-4", "property": "electronic permittivity and Born charges", "method": {"name": "HSE06 perturbation theory, with the ions held, on the structure from r²SCAN+U (U = 2.7 eV on Mo), in its magnetic order and averaged over that order's domains", "program": "dft", "known_error": "In our tests of HSE06 on 15 magnetic insulators, beside four in which it gave no value or didn't finish, the electronic permittivity was typically 6% from the measured one, and no crystal's mean error was much over 10%, except in two compounds of Eu, whose values were 20 and 51% too high, but no tested crystal had a moment on a 4d or 5d metal."}, "notes": ["The indices and the reflectance, at normal incidence, hold well below the gap and above the vibrations, and the polarisability is by Clausius and Mossotti's relation. A single permittivity is a mean over directions, and the single index and the reflectance follow from the mean electronic permittivity. The principal indices are listed lowest first, and the birefringence is their spread.", "Tensors have x along a and y in the plane of a and b, and a Born tensor is that of the atom at its site's listed position, with a row for each direction of the field. An element's sites are numbered in the structure's order.", "The structure's stability wasn't tested in HSE06.", "The remaining notes are on the crystal's structure and ground state.", "The gap in r²SCAN+U may be too narrow, but a U on Mo or W can also open a gap in a crystal that is really a metal.", "r²SCAN+U can choose the wrong magnetic order, or give one to a crystal that really has none.", "A U can give moments to a compound with one d electron that really has none, as it does the metal SrVO₃, and VO₂, whose ions really pair."], "caution": "Some of these results are doubtful; see the notes after them.", "values": {"electronic_permittivity": 4.61, "refractive_index": 2.15, "principal_refractive_indices": [2.116, 2.163, 2.163], "birefringence": 0.047, "reflectance_below_the_gap": 0.133, "electronic_polarisability_Å3_per_formula_unit": 18.5, "electronic_permittivity_tensor": [[4.68, 0, 0], [0, 4.68, 0], [0, 0, 4.48]], "born_charges_e": [{"site": "Ca", "mean": 2.76, "tensor": [[2.86, 0.1, 0], [-0.1, 2.86, 0], [0, 0, 2.57]]}, {"site": "Sc", "mean": 4.6, "tensor": [[5.05, 0.25, 0], [-0.25, 5.05, 0], [0, 0, 3.69]]}, {"site": "Mo1", "mean": 5.33, "tensor": [[5.1, -0.4, 0], [0.4, 5.1, 0], [0, 0, 5.77]]}, {"site": "Mo2", "mean": 5.22, "tensor": [[5.3, -0.12, 0], [0.12, 5.3, 0], [0, 0, 5.05]]}, {"site": "O1", "mean": -2.12, "tensor": [[-1.81, -0.77, 0.64], [-0.87, -2.4, 0.92], [0.62, 1.07, -2.16]]}, {"site": "O2", "mean": -2.35, "tensor": [[-2.34, -1.14, -0.57], [-1.13, -2.61, -0.33], [-0.63, -0.68, -2.11]]}]}, "structure": {"cell": {"a": 5.067, "c": 11.047}, "sites": [["Ca", "2a", 0, 0, 0], ["Sc", "2c", 0, 0.5, 0.25], ["Mo", "2b", 0, 0, 0.5], ["Mo", "2d", 0, 0.5, 0.75], ["O", "8g", 0.1648, 0.2445, 0.4123], ["O", "8g", 0.1895, 0.761, 0.8288]], "relaxed_in": "r²SCAN+U (U = 2.7 eV on Mo)", "starting_structure": "a calculated one from the Alexandria database"}, "ground_state": {"method": "r²SCAN+U", "program": "dft", "energy_above_hull_meV_per_atom": 64, "magnetic_order": "antiferromagnetic"}, "notes_on_the_results": {"notes": ["Where the gap without exact exchange is narrow or closed, as it is here, HSE06's electronic permittivity can be far off."]}, "run_times": {"this_property": ["HSE06 single point (24 atoms, 18 k-points, spin-polarised): 6.1 min on 16 vCPUs (Intel Xeon).", "HSE06 DFPT permittivity and Born charges with their ground state (24 atoms, 18 k-points, further k-points of its own for the field's response, spin-polarised): 10 min on 32 vCPUs (Intel Xeon).", "Together these used 7.1 vCPU-hours."]}}